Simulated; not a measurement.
{"formula": "Ra2AmOsO6", "space_group": "Fm-3m", "property": "Mössbauer parameters", "of": {"nucleus": "189Os"}, "method": {"name": "r²SCAN", "program": "dft", "known_error": "These runs use the DFT code's usual PAW data, as the ground state did."}, "notes": ["The parameters are for atoms at rest. Velocities are for the γ ray of 36.2 keV. The coupling is eQVzz, for the ground level's tabulated quadrupole moment Q of +860 mb (Stone, IAEA, INDC(NDS)-0833, 2021).", "The hyperfine field rests on the calculated magnetic order, leaves out its orbital and dipolar parts, which can be as large, and isn't given as a value. It has hardly been tested at this nucleus, and may be several times off.", "The isomer shift is against a source of ¹⁸⁹Ir, from the density at the nucleus by a straight line that is fitted to the measured shifts of 5 sites. So few sites, none of them in an alloy, make the known error itself unsure, and three of them are complex ions, which we calculated in salts of our own choice. We haven't compared this nucleus's calculated couplings with measured ones.", "Spin–orbit coupling is left out, which can move the gradients at and beside Am and Os. In our tests it moved some heavy elements' by next to nothing, and Bi's in Bi₂Se₃ by over half.", "The gradients are those of the magnetic state, whose order, uneven filling of the orbitals or slight distortion can give a site a gradient or an asymmetry that the structure's symmetry forbids.", "The gradient at Os depends on how its open d shell is filled, which spin–orbit coupling, left out here, can change. In our tests on four salts of Fe with nearly degenerate d orbitals, the splittings were mostly 1.6 to 3 times too large.", "The remaining notes are on the crystal's structure and ground state.", "Nearly all the compounds of Am and Ra from which the hull is built are copies of like elements' compounds, so a missing competing phase is likelier than usual.", "A partly filled 5f shell has several states in r²SCAN, and a calculation can end in one that is up to 0.1 eV per atom above the lowest, with another gap and another ranking of the magnetic orders. In our tests against measurement, r²SCAN bound trivalent americium too weakly, by about 0.8 eV for each Am atom, and tetravalent by 0.4. So it can make americium divalent where it really isn't.", "The ground state's moments on americium are the spins alone, without the orbital moments that spin–orbit coupling brings. In trivalent americium, the usual kind, the orbital moment cancels the spin, so americium may really have no moment.", "r²SCAN puts the filled 5f levels of americium too high and the empty ones too low, which can close a gap, and then makes its magnetic order unreliable.", "Without a U, r²SCAN can turn an insulating oxide or halide with moments into a metal.", "The magnetic orders were compared without spin–orbit coupling, which is strong on Os, and can change which is lowest.", "r²SCAN can give a metal moments that are too large, or that the real one lacks, and can choose the wrong order."], "caution": "The crystal's structure or ground state is in some doubt; see the notes after the results.", "structure": {"cell": {"a": 8.552}, "sites": [["Ra", "8c", 0.25, 0.25, 0.25], ["Am", "4a", 0, 0, 0], ["Os", "4b", 0.5, 0.5, 0.5], ["O", "24e", 0.268, 0, 0]], "relaxed_in": "r²SCAN", "starting_structure": "a guess, made by putting other elements into another crystal's structure, with its cell estimated from like compounds, by learned potentials and a fit to DFT's volumes"}, "values": {"sites": {"Os": {"isomer_shift_mm_per_s": 0.15, "quadrupole_coupling_mm_per_s": 5.0, "Vzz_1e21_V_per_m2": 7.02, "asymmetry": 0, "Vzz_axis": "along ⟨100⟩ (towards a neighbouring O)", "contact_hyperfine_field_T": null}}}, "ground_state": {"method": "r²SCAN", "program": "dft", "energy_above_hull_meV_per_atom": 0, "magnetic_order": "ferrimagnetic"}, "notes_on_the_results": {"notes": ["At Os the calculation gives a contact hyperfine field of +94.3 T, counted as positive along the crystal's net spin moment.", "By Löwdin's projections in the DFT code, Os's d orbitals hold 5.78 electrons, and dxy + dx²−y² − (dxz + dyz)/2 − dz² is +0.07, with z along the axis of Vzz. These counts move charge from anions to cations, so they compare only between sites with like neighbours, and to about 0.03 electron. A positive imbalance makes Vzz more positive, but uneven p orbitals, which aren't counted, often outweigh it.", "The structure's symmetry would allow no gradient at Os, but the magnetic order, or a distortion too slight to be shown, breaks that symmetry.", "The remaining notes are on the crystal's structure and ground state.", "A distortion to a lower symmetry strains the crystal by up to 1.2% and shifts atoms by up to 0.02 Å, which is averaged out in the structure that is given.", "Spin–orbit coupling takes the ground state's density of states at the Fermi level from 0.05 to 0.10 per eV per atom."]}, "run_times": {"this_property": ["r²SCAN single point with electric field gradients (10 atoms, 14×14×14 k-mesh, spin-polarised): 52 s on 16 vCPUs (Intel Xeon).", "r²SCAN single point with electric field gradients on a coarser k-mesh as a check (10 atoms, 11×11×11 k-mesh, spin-polarised): 89 s on 4 vCPUs (Intel Xeon).", "r²SCAN single point (10 atoms, 8×8×8 k-mesh, spin-polarised): 2.1 min on 4 vCPUs (Intel Xeon).", "Together these used 28 vCPU-minutes."]}}